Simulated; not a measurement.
{"formula": "BaGaAs", "space_group": "C2/m", "property": "optical response and colour of a metal", "method": {"name": "r²SCAN+rVV10", "program": "dft", "known_error": "In our tests on 21 metals, its reflectance near 633 nm missed the measured one by 4 percentage points in the median, but by 19 to 28 in copper, TiN and AuAl₂, and in an earlier test by 38 in VN."}, "notes": ["The spectrum is that of independent particles, without local fields or spin–orbit coupling. The free electrons' damping isn't calculated, but taken as 0.1 eV. The transitions between bands are smeared by 0.1 eV, and their lifetimes, which would smooth peaks and dips, are left out.", "A reflectance is a flat surface's at normal incidence, and the colour is that of its mirror reflection in daylight. They and ε are means over polarisations. The film is free-standing and has that mean ε, and the sunlight is AM1.5G. The sphere is far smaller than the wavelength, and a value for a range is a mean over photon energy. The dip is the lowest clear local minimum from 390 to 750 nm, and its place is only rough.", "The lowest plasmon is taken as the first energy at which ε₁ rises through zero with an ε₂ under 2, or under 5 if that zero is sharp. The strongest peak of energy loss can lie far higher. Over 8 eV ε₁ often grazes zero, so the plasmon can be many eV wide, and another zero could have counted. Its energy hasn't been tested against measurement."], "values": {"unscreened_plasma_energy_of_free_electrons_eV": 1.54, "least_unscreened_plasma_energy_over_polarisations_eV": 1.27, "polarisation_of_plasmon_and_onset": "in the direction in which the crystal conducts best", "lowest_plasmon_eV": 11.0, "interband_onset_eV": 0.42, "reflectance_percent": {"450 nm": 42, "550 nm": 37, "633 nm": 34, "650 nm": 34}, "permittivity_at_633_nm": {"ε1": 11, "ε2": 7.1}, "dip_in_reflectance": {"wavelength_nm": 660, "reflectance_percent": 34}, "interband_ε2": {"0.5 eV": 1.2, "0.75 eV": 3.4, "1 eV": 7.7, "1.25 eV": 9.7, "1.5 eV": 9.6, "2 eV": 7.3, "3 eV": 14, "5 eV": 8.7}, "colour_CIELAB": {"L*": 67, "a*": 0, "b*": -5, "C*": 5}, "sunlight_absorbed_by_an_opaque_piece_percent": 63, "daylight_through_a_10_nm_film_percent": 39, "width_of_hyperbolic_range_eV": 0.05, "absorption_of_a_small_sphere_in_water_um2_per_um3": {"400 to 700 nm": 10, "700 to 1350 nm": 4.1}, "mean_interband_ε2_from_800_to_2500_nm": 6.7}, "structure": {"cell": {"a": 12.659, "b": 4.096, "c": 8.894, "beta": 132.62}, "sites": [["Ba", "4i", 0.2142, 0, 0.2097], ["Ga", "4i", 0.0353, 0, 0.404], ["As", "4i", 0.4867, 0, 0.2082]], "relaxed_in": "r²SCAN+rVV10", "starting_structure": "a calculated one from the Open Quantum Materials Database"}, "ground_state": {"method": "r²SCAN+rVV10", "program": "dft", "energy_above_hull_meV_per_atom": 55, "magnetic_order": "none"}, "notes_on_the_results": {"notes": ["The free electrons' plasma energy is 1.54 eV (1.7 nearly perpendicular to the bc plane, 1.6 along b and 1.3 at 9° from c). The plasmon is given for light polarised in the direction in which the crystal conducts best. That polarisation's ε₁ first rises through zero at 0.45 eV, but with an ε₂ of 4.2 that is too damped to count as a plasmon. With such a loss a zero counts only if its width is under a fifth of its energy, and this one's width is 0.14 eV, which depends on the assumed damping. The lowest zero that is sharp, or has little loss, is the plasmon at 11.00 eV.", "Up to 8 eV, the mean ε₂ of the transitions between bands has local peaks of 10 at 1.4 eV and 16 at 2.8 eV. For light polarised in the direction in which the crystal conducts best, the ε₂ of the transitions between bands first reaches 1 at 0.42 eV. A clear window, in which it stays under 1 just above the plasmon, is looked for only where the plasmon lies under 5 eV.", "At 633 nm, by axis, ε is 5.2 + 6.7i at 16° from a, 10 + 7.4i at 58° from c and 19 + 7.2i along b. Depending on the polarisation, the reflectance runs from 29 to 41%, a contrast of 12 points.", "The absorption of a small sphere of it in water has no strong, clear peak between 0.5 and 5 eV, but rises to 50 μm² per μm³ by 5 eV. The sphere's plasmon needs ε₁ near −3.5 and a small ε₂.", "From 0.32 eV to 0.37 eV the crystal is hyperbolic: ε₁ is negative for one polarisation and positive for another, and in both larger in size than ε₂. The loss matters least at 0.33 eV, where ε is −11 + 8.0i at 53° from a and 6.6 + 4.6i at 10° from c. Its lower end is set by the positive ε₁, and just beyond it ε is 4.8 + 5.3i at 10° from c. Its upper end is set by the negative ε₁, and just beyond it ε is −5.5 + 5.8i at 53° from a."]}, "run_times": {"this_property": ["r²SCAN+rVV10 single point with independent-particle optics (6 atoms, 375 k-points, 96 bands, k·p interpolation between the k-points): 62 s on 4 vCPUs (AMD EPYC)."]}}